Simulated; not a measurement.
{"series": "A metal's adatom takes a ligand from the terrace and desorbs (the metal and its face: W on W(110); the element that it takes: Cl; the atoms of that element that it already has: 1; the atoms of that element on the cell's terrace: 4)", "what_changes": "its other ligands, which are O atoms", "about": "These values are gathered from the members' own records, and the series may have further members that aren't given here. A pair of members is compared in the methods that have both. The methods disagree on it if two put it in opposite orders, each by more than any stated margin, and it's otherwise too close to tell if one is within that margin. Signs are counted likewise. A percentage is null where the mean size is within the margin. Agreement between methods doesn't show that they're right.", "quantities": [{"quantity": "the barrier to the ligand's uptake, from the lowest earlier minimum, in eV", "methods_and_checks": ["Plane-wave PAW DFT on slabs in the DFT code, with no zero-point terms. A learned potential proposed the structures, r²SCAN+rVV10 converged them, and any other method is a single point on those. This sort of step hasn't been checked against measurements. In a related check of 14 measured bonds of H, O, Cl and I atoms to metals, r²SCAN+rVV10 overbound by a mean 12% (28% in the four with a halogen), where RPBE erred by 5%. RPBE has no dispersion term, so can put a state that dispersion binds, as it does a large adsorbed molecule, far too high. The methods' agreement is therefore also counted without it. Each member's path starts from just one arrangement. So a difference of several tenths of an eV, or as much as a barrier itself, may only reflect the side from which the ligand comes, or a missed path."], "members": [{"member": "0", "note": "Its own record lists a doubt. ", "r²SCAN+rVV10": 0.74, "rev-vdW-DF2": 0.61, "RPBE": 0.87}, {"member": "1", "note": "Its own record lists a doubt. Its path ends 0.28 eV above the lowest adsorbed product found.", "r²SCAN+rVV10": 1.13, "rev-vdW-DF2": 1.08, "RPBE": 0.86}, {"member": "2", "note": "Its own record lists a doubt. Its saddle is very loose, or another motion's. At the barrier's saddle another adsorbed Cl moves most. The new bond forms over another saddle than the barrier's, which r²SCAN+rVV10 puts at +0.57 eV from the surface before the step.", "r²SCAN+rVV10": 0.64, "rev-vdW-DF2": 0.55}]}, {"quantity": "the reaction energy of the ligand's uptake, to the lowest adsorbed product found, in eV", "methods_and_checks": ["Plane-wave PAW DFT on slabs in the DFT code, with no zero-point terms. A learned potential proposed the structures, r²SCAN+rVV10 converged them, and any other method is a single point on those. This sort of step hasn't been checked against measurements. In a related check of 14 measured bonds of H, O, Cl and I atoms to metals, r²SCAN+rVV10 overbound by a mean 12% (28% in the four with a halogen), where RPBE erred by 5%. RPBE has no dispersion term, so can put a state that dispersion binds, as it does a large adsorbed molecule, far too high. The methods' agreement is therefore also counted without it."], "members": [{"member": "0", "note": "Its own record lists a doubt.", "r²SCAN+rVV10": 0.01, "rev-vdW-DF2": -0.08, "RPBE": 0.05}, {"member": "1", "note": "Its own record lists a doubt.", "r²SCAN+rVV10": 0.82, "rev-vdW-DF2": 0.76, "RPBE": 0.52}, {"member": "2", "note": "Its own record lists a doubt.", "r²SCAN+rVV10": 0.5, "rev-vdW-DF2": 0.34}]}, {"quantity": "the desorption energy of the lowest adsorbed product found, in eV", "methods_and_checks": ["Plane-wave PAW DFT on slabs in the DFT code, with no zero-point terms. A learned potential proposed the structures, r²SCAN+rVV10 converged them, and any other method is a single point on those. This sort of step hasn't been checked against measurements. In a related check of 14 measured bonds of H, O, Cl and I atoms to metals, r²SCAN+rVV10 overbound by a mean 12% (28% in the four with a halogen), where RPBE erred by 5%. RPBE has no dispersion term, so can put a state that dispersion binds, as it does a large adsorbed molecule, far too high. The methods' agreement is therefore also counted without it."], "members": [{"member": "0", "note": "Its own record lists a doubt.", "r²SCAN+rVV10": 6.98, "rev-vdW-DF2": 7.07, "RPBE": 5.48}, {"member": "1", "note": "Its own record lists a doubt.", "r²SCAN+rVV10": 5.52, "rev-vdW-DF2": 5.29, "RPBE": 3.7}, {"member": "2", "note": "Its own record lists a doubt.", "r²SCAN+rVV10": 4.79, "rev-vdW-DF2": 4.34, "RPBE": 2.71}], "agreement": {"margin": 0.03, "all methods but RPBE": {"on_each_member's_sign": {"agree": 3, "disagree": 0}, "on_each_pair's_order": {"agree": 3, "disagree": 0}}, "all methods": {"on_each_member's_sign": {"agree": 3, "disagree": 0}, "on_each_pair's_order": {"agree": 3, "disagree": 0}}, "rev-vdW-DF2 against r²SCAN+rVV10": {"on_each_member's_sign": {"agree": 3, "disagree": 0}, "on_each_pair's_order": {"agree": 3, "disagree": 0}, "mean_difference": -0.197, "mean_absolute_difference_as_percent_of_the_mean_size": 4.5, "mean_absolute_difference_in_changes_between_members_as_percent_of_their_mean_size": 24.7}, "RPBE against r²SCAN+rVV10": {"on_each_member's_sign": {"agree": 3, "disagree": 0}, "on_each_pair's_order": {"agree": 3, "disagree": 0}, "mean_difference": -1.8, "mean_absolute_difference_as_percent_of_the_mean_size": 31.2, "mean_absolute_difference_in_changes_between_members_as_percent_of_their_mean_size": 26.5}}}, {"quantity": "the reaction energy, to the product in the gas, in eV", "methods_and_checks": ["Plane-wave PAW DFT on slabs in the DFT code, with no zero-point terms. A learned potential proposed the structures, r²SCAN+rVV10 converged them, and any other method is a single point on those. This sort of step hasn't been checked against measurements. In a related check of 14 measured bonds of H, O, Cl and I atoms to metals, r²SCAN+rVV10 overbound by a mean 12% (28% in the four with a halogen), where RPBE erred by 5%. RPBE has no dispersion term, so can put a state that dispersion binds, as it does a large adsorbed molecule, far too high. The methods' agreement is therefore also counted without it."], "members": [{"member": "0", "note": "Its own record lists a doubt.", "r²SCAN+rVV10": 6.99, "rev-vdW-DF2": 6.99, "RPBE": 5.53}, {"member": "1", "note": "Its own record lists a doubt.", "r²SCAN+rVV10": 6.34, "rev-vdW-DF2": 6.05, "RPBE": 4.22}, {"member": "2", "note": "Its own record lists a doubt.", "r²SCAN+rVV10": 5.29, "rev-vdW-DF2": 4.68, "RPBE": 2.88}], "agreement": {"margin": 0.03, "all methods but RPBE": {"on_each_member's_sign": {"agree": 3, "disagree": 0}, "on_each_pair's_order": {"agree": 3, "disagree": 0}}, "all methods": {"on_each_member's_sign": {"agree": 3, "disagree": 0}, "on_each_pair's_order": {"agree": 3, "disagree": 0}}, "rev-vdW-DF2 against r²SCAN+rVV10": {"on_each_member's_sign": {"agree": 3, "disagree": 0}, "on_each_pair's_order": {"agree": 3, "disagree": 0}, "mean_difference": -0.3, "mean_absolute_difference_as_percent_of_the_mean_size": 4.8, "mean_absolute_difference_in_changes_between_members_as_percent_of_their_mean_size": 35.9}, "RPBE against r²SCAN+rVV10": {"on_each_member's_sign": {"agree": 3, "disagree": 0}, "on_each_pair's_order": {"agree": 3, "disagree": 0}, "mean_difference": -2.0, "mean_absolute_difference_as_percent_of_the_mean_size": 32.2, "mean_absolute_difference_in_changes_between_members_as_percent_of_their_mean_size": 55.9}}}]}